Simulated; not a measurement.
{"material": "amorphous Hf₆₅Al₃₅ oxide", "family": "amorphous high-κ oxides", "design": {"base": "Hf", "second": "Al", "second_percent": 35, "third": null, "third_percent": 0, "fourth": null, "fourth_percent": 0, "nitrogen": 0}, "nominal_atomic_percent": {"Al": 12.39, "Hf": 23.01, "O": 64.6}, "method": "One cell of this glass, which learned potentials quenched from the melt and DFT then relaxed. One cell's values scatter about the glass's. Springs kept the hot anions from pairing. So fast a quench leaves more disorder than a real glass has, and the composition may really crystallise or unmix. VASP then calculated the cells in r²SCAN+rVV10 at one k-point, without spin. A learned potential proposes how the ions follow a strain or a field, and directions in which it slides are pinned. That can leave one cell's modulus a fifth too high. The moduli are Voigt's averages, an upper bound. Neighbours are counted within 1.32 times the cation's usual distance to its three nearest anions, and their means are over the cations. The mean bond length averages each kind of bond's median. The formation energy is from the elements' crystals and molecules, with no correction. The electrons' responses are plain r²SCAN's. The spectrum is of independent electrons on a finer mesh, with the empty bands raised by HSE06's shift. Tauc's line is fitted where α is 30,000 to 200,000 per cm, and no gap is given where it ends well below the cells' lowest transitions. The index is at 633 nm, from ε∞ in a finite field, with that spectrum's dispersion.", "check_against_measurements": {"summary": "Against measurements on dense films and bulk glasses of oxides and oxynitrides, this method's mean error, and its root-mean-square error in a change, were: density 1% low and 5% (45 cases); Young's modulus 18% low and 21% (29 cases); index 1% high and 3% (34 cases); dielectric constant κ 3% low and 37% (76 cases); Tauc gap 13% low and 23% (31 cases, and 1 with no value). Over amorphous materials of all sorts, they were 1% high and 2% for 50 bond lengths, and 1% high and 13% for 53 coordination numbers. No formation energy or thermal conductivity was compared.", "properties": {"density": {"bar": "met", "least_change_taken_as_resolved": "12%"}, "Young's modulus": {"bar": "missed, with an error in a change of 21% (23% among films), against a bar of 11% and 64% for predicting no change", "least_change_taken_as_resolved": "26%"}, "refractive index": {"bar": "missed, with an error in a change of 4.1% among films, against a bar of 3.5% and 19% for predicting no change", "least_change_taken_as_resolved": "7%"}, "dielectric constant κ": {"bar": "missed, with an error in a change of 37% (45% among films), against a bar of 15% and 90% for predicting no change", "least_change_taken_as_resolved": "57%"}, "Tauc gap": {"bar": "missed, with an error in a change of 23%, against a bar of 9% and 39% for predicting no change", "least_change_taken_as_resolved": "26%"}, "mean bond length": {"bar": "missed, with an error in a change of 2.7% among films, against a bar of 2% and 22% for predicting no change", "least_change_taken_as_resolved": "4%"}, "mean coordination number": {"bar": "missed, with an error in a change of 13% (15% among films), against a bar of 10% and 69% for predicting no change", "least_change_taken_as_resolved": "17%"}}}, "atoms_in_the_cell": {"Al": 12, "Hf": 22, "O": 62}, "density_g_per_cm3": 7.958, "youngs_modulus_gpa": 175.313, "mean_coordination": 5.824, "mean_bond_length_angstrom": 2.026, "formation_energy_ev_per_atom": -3.588, "static_dielectric_constant": 15.96, "refractive_index": 1.992, "tauc_gap_ev": 5.64, "bulk_modulus_gpa": 126.956, "shear_modulus_gpa": 69.029, "electronic_dielectric_constant": 3.87, "hse06_gap_between_levels_at_gamma_ev": 5.414, "failures": [], "structure_from_the_learned_potential": {"cubic_cell_side_angstrom": 10.332, "positions_angstrom": {"Al": [[3.908, 4.65, 4.239], [2.706, 5.289, 6.951], [4.301, 8.922, 0.271], [2.873, 10.272, 3.112], [8.211, 1.986, 3.628], [4.203, 6.012, 9.417], [2.284, 2.569, 4.995], [3.426, 1.072, 7.813], [8.464, 4.537, 8.939], [1.926, 7.81, 1.671], [1.728, 0.445, 0.108], [0.331, 5.868, 2.363]], "Hf": [[5.878, 5.641, 6.351], [8.227, 8.12, 4.325], [6.71, 4.242, 1.059], [8.307, 4.923, 3.842], [9.101, 9.726, 8.968], [3.313, 3.481, 1.419], [6.072, 1.626, 9.732], [1.286, 7.647, 4.922], [0.551, 2.595, 7.97], [5.931, 9.238, 7.874], [8.054, 1.881, 6.709], [0.242, 0.365, 5.375], [2.081, 8.448, 8.014], [9.65, 9.759, 1.909], [7.062, 7.325, 10.304], [1.178, 5.336, 9.781], [5.208, 1.92, 5.192], [5.995, 10.239, 2.515], [4.568, 8.784, 5.23], [5.064, 6.782, 2.574], [10.311, 2.965, 1.541], [8.93, 6.914, 7.178]], "O": [[5.183, 2.916, 0.998], [2.909, 8.7, 4.035], [7.387, 5.553, 7.763], [6.903, 0.813, 1.029], [6.218, 2.407, 6.84], [8.177, 3.278, 4.948], [10.176, 6.511, 5.686], [1.293, 9.265, 6.24], [4.363, 5.324, 7.684], [7.639, 8.182, 8.541], [9.151, 6.708, 3.046], [1.466, 9.555, 1.853], [3.914, 5.081, 2.514], [0.041, 8.347, 8.304], [3.586, 7.547, 1.292], [5.358, 4.066, 5.106], [5.816, 10.268, 6.102], [7.276, 3.324, 9.655], [2.505, 7.031, 6.458], [2.561, 4.435, 5.393], [9.799, 0.758, 7.467], [1.648, 4.277, 7.951], [1.847, 1.953, 1.148], [3.474, 2.898, 3.641], [8.141, 3.346, 2.246], [9.014, 3.336, 7.647], [5.588, 7.653, 6.613], [6.682, 5.525, 2.735], [8.649, 8.701, 0.456], [7.597, 6.276, 5.259], [4.04, 10.186, 1.658], [5.062, 7.658, 9.26], [8.512, 8.674, 6.176], [4.531, 6.411, 4.585], [1.739, 0.984, 4.093], [5.528, 5.818, 0.425], [7.947, 9.564, 2.942], [1.326, 4.514, 1.405], [10.227, 0.382, 0.062], [10.163, 4.336, 3.178], [10.205, 9.039, 3.983], [8.667, 0.881, 5.035], [7.406, 0.529, 8.366], [6.001, 8.366, 3.857], [8.087, 5.582, 0.181], [3.21, 4.657, 10.139], [9.836, 5.758, 8.612], [0.785, 2.33, 5.965], [2.593, 9.298, 9.854], [4.427, 0.268, 4.065], [2.486, 6.695, 8.964], [9.624, 1.341, 2.616], [10.176, 3.486, 9.917], [1.851, 1.169, 8.7], [5.301, 10.026, 9.59], [6.501, 1.581, 3.621], [5.973, 8.326, 1.347], [0.676, 6.865, 0.822], [4.349, 1.994, 8.913], [3.713, 9.62, 7.362], [1.6, 6.78, 3.135], [3.411, 1.856, 6.222]]}}, "structure_relaxed_by_dft": {"cubic_cell_side_angstrom": 10.304, "positions_angstrom": {"Al": [[3.891, 4.647, 4.22], [2.697, 5.291, 6.937], [4.3, 8.894, 0.262], [2.853, 10.247, 3.094], [8.18, 1.979, 3.626], [4.19, 6.002, 9.395], [2.252, 2.565, 4.976], [3.401, 1.075, 7.791], [8.449, 4.522, 8.933], [1.933, 7.781, 1.684], [1.717, 0.431, 0.105], [0.334, 5.834, 2.36]], "Hf": [[5.856, 5.619, 6.337], [8.18, 8.105, 4.315], [6.694, 4.239, 1.068], [8.294, 4.907, 3.85], [9.072, 9.7, 8.928], [3.303, 3.459, 1.419], [6.048, 1.632, 9.712], [1.27, 7.62, 4.897], [0.537, 2.597, 7.943], [5.919, 9.224, 7.842], [8.019, 1.879, 6.694], [0.216, 0.355, 5.358], [2.076, 8.434, 7.979], [9.616, 9.721, 1.897], [7.053, 7.3, 10.256], [1.179, 5.323, 9.762], [5.177, 1.921, 5.18], [5.974, 10.209, 2.514], [4.519, 8.754, 5.234], [5.053, 6.776, 2.57], [10.27, 2.94, 1.543], [8.906, 6.879, 7.159]], "O": [[5.177, 2.903, 1.005], [2.905, 8.653, 3.976], [7.35, 5.548, 7.781], [6.899, 0.811, 1.028], [6.181, 2.421, 6.838], [8.151, 3.266, 4.953], [10.178, 6.45, 5.687], [1.312, 9.246, 6.204], [4.354, 5.308, 7.67], [7.631, 8.165, 8.496], [9.144, 6.691, 3.063], [1.464, 9.526, 1.836], [3.923, 5.07, 2.496], [0.049, 8.328, 8.273], [3.579, 7.509, 1.259], [5.352, 4.055, 5.066], [5.812, 10.251, 6.074], [7.268, 3.311, 9.644], [2.541, 7.04, 6.418], [2.556, 4.427, 5.384], [9.767, 0.757, 7.433], [1.643, 4.267, 7.928], [1.837, 1.936, 1.141], [3.444, 2.897, 3.618], [8.119, 3.34, 2.257], [8.979, 3.338, 7.629], [5.59, 7.632, 6.591], [6.68, 5.54, 2.733], [8.613, 8.669, 0.445], [7.594, 6.26, 5.277], [4.033, 10.154, 1.649], [5.047, 7.644, 9.226], [8.551, 8.666, 6.15], [4.526, 6.388, 4.585], [1.72, 0.978, 4.077], [5.522, 5.801, 0.411], [7.92, 9.544, 2.931], [1.318, 4.491, 1.404], [10.189, 0.382, 0.064], [10.144, 4.305, 3.184], [10.179, 9.005, 3.958], [8.614, 0.869, 5.017], [7.385, 0.536, 8.342], [5.979, 8.346, 3.858], [8.089, 5.561, 0.201], [3.201, 4.654, 10.122], [9.812, 5.747, 8.591], [0.758, 2.331, 5.939], [2.603, 9.274, 9.812], [4.394, 0.262, 4.065], [2.475, 6.67, 8.909], [9.59, 1.328, 2.623], [10.141, 3.477, 9.888], [1.822, 1.143, 8.662], [5.299, 10.002, 9.565], [6.471, 1.583, 3.61], [5.963, 8.302, 1.339], [0.677, 6.848, 0.828], [4.31, 1.987, 8.91], [3.716, 9.602, 7.321], [1.614, 6.729, 3.13], [3.384, 1.853, 6.201]]}}, "run_times": ["melt and quench on the learned potential PET-MAD-S 1.6 (with VASP's single points, to correct its pressure), 6 runs (96 to 99 atoms): 6,491 to 7,224 s each on 4 vCPUs (AMD EPYC).", "r²SCAN+rVV10 relaxation in VASP, 6 runs (96 to 99 atoms): 255 to 1,175 s each on 16 vCPUs (AMD EPYC, Intel Xeon).", "r²SCAN response to a field in VASP, 4 runs (96 to 99 atoms): 770 to 1,406 s each on 16 vCPUs (AMD EPYC, Intel Xeon).", "r²SCAN+rVV10 force constants in VASP, 4 runs (96 to 99 atoms): 452 to 2,033 s each on 16 vCPUs (AMD EPYC, Intel Xeon).", "r²SCAN+rVV10 elastic constants in VASP, 6 runs (96 to 99 atoms): 644 to 1,374 s each on 16 vCPUs (AMD EPYC, Intel Xeon).", "HSE06 levels in VASP, 4 runs (96 to 99 atoms): 115 to 217 s each on 16 vCPUs (AMD EPYC, Intel Xeon).", "r²SCAN optical spectrum in VASP, 4 runs (96 to 99 atoms): 685 to 769 s each on 16 vCPUs (AMD EPYC, Intel Xeon)."]}